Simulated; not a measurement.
{"formula": "BiSc2RuO8", "space_group": "Cmmm", "property": "altermagnetism and spin splitting", "method": {"name": "r²SCAN", "program": "dft", "known_error": "Its classing of a given order agreed with a second analysis for all 137 antiferromagnets in our tests, so it is as sure as the calculated order and structure."}, "notes": ["The values leave out spin–orbit coupling.", "The remaining notes are on the crystal's structure and ground state.", "The magnetic orders were compared without spin–orbit coupling, which is strong on Ru, and can change which is lowest.", "r²SCAN can choose the wrong magnetic order, or give one to a crystal that really has none."], "caution": "The crystal's structure or ground state is in some doubt; see the notes after the results.", "structure": {"cell": {"a": 6.676, "b": 6.806, "c": 6.426}, "sites": [["Bi", "2a", 0, 0, 0], ["Sc", "4l", 0, 0.5, 0.2516], ["Ru", "2d", 0, 0, 0.5], ["O", "4g", 0.3123, 0, 0], ["O", "4h", 0.2811, 0, 0.5], ["O", "8n", 0, 0.1908, 0.2702]], "relaxed_in": "r²SCAN", "starting_structure": "a calculated one from the Alexandria database"}, "values": {"is_altermagnet": false, "largest_spin_moment_within_a_sphere_μB": 0.57}, "ground_state": {"method": "r²SCAN", "program": "dft", "energy_above_hull_meV_per_atom": 37, "magnetic_order": "antiferromagnetic"}, "notes_on_the_results": {"notes": ["In the calculated order, spins are opposed in all of the Ru–Ru pairs at 4.77 Å and in all at 6.43 Å. The real crystal's pattern can be another.", "It isn't an altermagnet, since a translation takes one spin's atoms to the other's, which makes the two spins' bands the same at every k-point. None of the orders that were searched is one.", "The remaining notes are on the crystal's structure and ground state.", "Without a U, the gap in r²SCAN of a compound with moments on an open d shell can be several times too narrow."]}}